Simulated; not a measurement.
{"material": "amorphous Hf₉₄La₆ oxide", "family": "amorphous high-κ oxides", "design": {"base": "Hf", "second": "La", "second_percent": 6, "third": null, "third_percent": 0, "fourth": null, "fourth_percent": 0, "nitrogen": 0}, "nominal_atomic_percent": {"Hf": 31.65, "La": 2.02, "O": 66.33}, "method": "One cell of this glass, which learned potentials quenched from the melt and DFT then relaxed. One cell's values scatter about the glass's. Springs kept the hot anions from pairing. So fast a quench leaves more disorder than a real glass has, and the composition may really crystallise or unmix. VASP then calculated the cells in r²SCAN+rVV10 at one k-point, without spin. A cell counts as relaxed if no force is over 0.15 eV/Å. A learned potential proposes how the ions follow a strain or a field, and directions in which it slides are pinned. That can leave one cell's modulus a fifth too high. The moduli are Voigt's averages, an upper bound. Neighbours are counted within 1.32 times the cation's usual distance to its three nearest anions, and their means are over the cations. The mean bond length averages each kind of bond's median. The formation energy is from the elements' crystals and molecules, whose runs had their own cutoff and k-meshes, with no correction. The electrons' responses are plain r²SCAN's. The spectrum is of independent electrons on a finer mesh, with the empty bands raised by HSE06's shift. Tauc's line is fitted where α is 30,000 to 200,000 per cm, and no gap is given where it ends well below the cells' lowest transitions. The index is at 633 nm, from ε∞ in a finite field, with that spectrum's dispersion.", "check_against_measurements": {"summary": "Against measurements on dense films and bulk glasses of oxides and oxynitrides, this method's mean error, and its root-mean-square error in a change, were: density 1% low and 5% (45 cases); Young's modulus 18% low and 21% (29 cases); index 1% high and 3% (34 cases); dielectric constant κ 3% low and 37% (76 cases); Tauc gap 13% low and 23% (31 cases, and 1 with no value). Over amorphous materials of all sorts, they were 1% high and 2% for 50 bond lengths, and 1% high and 13% for 53 coordination numbers. No formation energy or thermal conductivity was compared.", "properties": {"density": {"bar": "met", "least_change_taken_as_resolved": "12%"}, "Young's modulus": {"bar": "missed, with an error in a change of 21% (23% among films), against a bar of 11% and 64% for predicting no change", "least_change_taken_as_resolved": "26%"}, "refractive index": {"bar": "missed, with an error in a change of 4.1% among films, against a bar of 3.5% and 19% for predicting no change", "least_change_taken_as_resolved": "7%"}, "dielectric constant κ": {"bar": "missed, with an error in a change of 37% (45% among films), against a bar of 15% and 90% for predicting no change", "least_change_taken_as_resolved": "57%"}, "Tauc gap": {"bar": "missed, with an error in a change of 23%, against a bar of 9% and 39% for predicting no change", "least_change_taken_as_resolved": "26%"}, "mean bond length": {"bar": "missed, with an error in a change of 2.7% among films, against a bar of 2% and 22% for predicting no change", "least_change_taken_as_resolved": "4%"}, "mean coordination number": {"bar": "missed, with an error in a change of 13% (15% among films), against a bar of 10% and 69% for predicting no change", "least_change_taken_as_resolved": "17%"}}}, "atoms_in_the_cell": {"Hf": 32, "La": 2, "O": 67}, "density_g_per_cm3": 9.166, "mean_coordination": 6.412, "mean_bond_length_angstrom": 2.113, "formation_energy_ev_per_atom": -3.737, "static_dielectric_constant": 18.48, "refractive_index": 2.078, "tauc_gap_ev": 5.37, "electronic_dielectric_constant": 4.196, "hse06_gap_between_levels_at_gamma_ev": 5.144, "failures": ["It gave no elastic constants. They came out unstable, which this method's noise can cause."], "structure_from_the_learned_potential": {"cubic_cell_side_angstrom": 10.902, "positions_angstrom": {"Hf": [[6.636, 0.531, 9.525], [0.94, 6.447, 2.979], [2.992, 10.682, 6.598], [3.177, 0.81, 3.39], [9.38, 5.045, 1.044], [7.639, 5.924, 6.17], [5.055, 3.311, 0.792], [1.392, 3.694, 0.097], [10.134, 10.152, 8.179], [2.689, 3.393, 8.146], [7.133, 3.785, 3.164], [1.33, 8.116, 9.099], [1.118, 0.495, 0.094], [7.867, 7.283, 2.932], [3.341, 4.334, 3.374], [2.76, 8.854, 1.702], [6.83, 3.477, 8.573], [8.847, 9.422, 0.351], [5.41, 9.402, 4.428], [0.196, 1.035, 5.637], [0.473, 4.789, 6.008], [6.936, 8.642, 7.723], [5.982, 0.42, 1.727], [5.122, 2.681, 6.168], [10.765, 10.086, 2.967], [9.523, 5.664, 8.846], [10.213, 8.063, 5.776], [4.325, 9.116, 9.717], [6.975, 6.53, 10.549], [3.48, 6.159, 0.01], [0.131, 3.017, 3.08], [9.927, 2.466, 8.645]], "La": [[3.815, 6.565, 5.917], [7.777, 0.668, 5.405]], "O": [[6.668, 2.377, 1.661], [2.242, 2.564, 3.478], [10.369, 4.002, 10.174], [10.4, 10.596, 1.037], [10.611, 0.779, 9.566], [0.628, 3.256, 7.582], [3.19, 7.262, 9.28], [4.482, 0.738, 4.995], [5.238, 4.292, 2.628], [9.782, 6.005, 6.666], [7.491, 5.573, 1.652], [6.035, 7.78, 3.589], [9.129, 9.015, 2.478], [9.841, 6.425, 2.526], [1.119, 4.641, 4.027], [3.061, 6.29, 3.562], [2.07, 2.11, 9.879], [10.563, 9.05, 9.862], [8.838, 3.963, 7.82], [6.479, 1.684, 7.394], [0.504, 8.653, 7.379], [8.127, 9.933, 9.216], [6.612, 9.777, 5.995], [0.74, 2.134, 1.239], [6.652, 2.557, 4.648], [4.277, 7.963, 0.662], [3.121, 4.234, 1.197], [7.543, 5.403, 4.249], [5.296, 5.269, 10.83], [1.876, 0.154, 4.854], [9.54, 1.028, 7.062], [8.887, 8.958, 7.11], [6.081, 7.182, 6.474], [1.05, 0.21, 7.251], [0.729, 6.802, 5.077], [8.106, 1.978, 9.341], [4.197, 4.177, 5.132], [9.119, 3.537, 2.514], [6.595, 4.329, 6.67], [3.35, 1.771, 7.023], [4.251, 1.66, 1.819], [1.929, 6.951, 1.134], [7.865, 6.732, 8.332], [5.141, 10.635, 10.84], [0.472, 4.687, 1.652], [5.576, 10.113, 8.358], [2.269, 9.576, 10.749], [5.881, 7.827, 9.389], [4.668, 3.729, 7.974], [7.382, 8.089, 0.923], [2.534, 4.722, 9.688], [4.253, 9.972, 2.705], [10.263, 10.013, 5.048], [2.929, 9.551, 8.269], [5.658, 2.369, 10.02], [7.584, 0.076, 0.536], [10.634, 3.006, 5.181], [8.536, 7.568, 4.876], [7.746, 4.673, 10.032], [1.162, 8.508, 3.029], [3.77, 8.978, 5.58], [0.454, 6.389, 8.931], [1.834, 10.761, 2.082], [9.176, 6.639, 10.662], [2.275, 4.995, 6.817], [6.74, 10.686, 3.433], [10.451, 1.109, 3.589]]}}, "structure_relaxed_by_dft": {"cubic_cell_side_angstrom": 10.856, "positions_angstrom": {"Hf": [[6.613, 0.537, 9.461], [0.921, 6.433, 2.924], [2.969, 10.6, 6.569], [3.147, 0.811, 3.382], [9.312, 5.023, 1.009], [7.623, 5.888, 6.162], [5.032, 3.293, 0.804], [1.395, 3.675, 0.084], [10.1, 10.127, 8.141], [2.692, 3.341, 8.073], [7.12, 3.75, 3.16], [1.339, 8.088, 9.106], [1.078, 0.482, 0.092], [7.835, 7.249, 2.948], [3.324, 4.322, 3.378], [2.754, 8.808, 1.703], [6.796, 3.474, 8.544], [8.831, 9.39, 0.389], [5.37, 9.331, 4.397], [0.278, 1.263, 5.731], [0.434, 4.815, 5.92], [6.901, 8.617, 7.686], [5.958, 0.406, 1.711], [5.155, 2.604, 6.118], [10.756, 10.094, 3.013], [9.486, 5.694, 8.821], [10.159, 8.063, 5.748], [4.303, 9.078, 9.676], [6.93, 6.536, 10.551], [3.475, 6.116, 0.012], [0.101, 3.03, 3.046], [9.887, 2.479, 8.595]], "La": [[3.794, 6.527, 5.934], [7.859, 0.536, 5.308]], "O": [[6.641, 2.36, 1.651], [2.202, 2.559, 3.491], [10.362, 3.988, 10.065], [10.322, 10.62, 1.09], [10.527, 0.797, 9.53], [0.678, 2.948, 7.284], [3.197, 7.21, 9.236], [4.478, 0.719, 4.953], [5.226, 4.265, 2.636], [9.759, 6.028, 6.666], [7.435, 5.56, 1.647], [5.974, 7.685, 3.593], [9.136, 8.965, 2.507], [9.772, 6.373, 2.53], [1.139, 4.638, 3.97], [3.048, 6.28, 3.537], [2.022, 2.085, 9.79], [10.558, 9.075, 9.874], [8.833, 3.999, 7.768], [6.47, 1.655, 7.409], [0.452, 8.558, 7.386], [8.081, 9.872, 9.196], [6.539, 9.729, 5.968], [0.751, 2.124, 1.235], [6.69, 2.478, 4.625], [4.273, 7.907, 0.674], [3.104, 4.232, 1.208], [7.556, 5.36, 4.237], [5.29, 5.228, 10.759], [1.842, 0.205, 4.857], [9.515, 1.049, 7.017], [8.818, 9.019, 7.038], [6.03, 7.124, 6.47], [1.038, 0.149, 7.242], [0.695, 6.767, 5.023], [8.094, 1.994, 9.296], [4.176, 4.117, 5.133], [9.058, 3.503, 2.412], [6.578, 4.272, 6.63], [3.373, 1.711, 6.991], [4.213, 1.655, 1.809], [1.897, 6.936, 1.086], [7.842, 6.749, 8.271], [5.117, 10.595, 10.789], [0.453, 4.683, 1.602], [5.519, 10.076, 8.307], [2.281, 9.539, 10.706], [5.86, 7.802, 9.361], [4.657, 3.683, 7.937], [7.331, 8.086, 0.972], [2.563, 4.661, 9.628], [4.23, 9.929, 2.692], [10.233, 9.97, 5.036], [2.893, 9.453, 8.223], [5.652, 2.365, 9.983], [7.561, 0.09, 0.54], [10.398, 3.16, 5.08], [8.449, 7.541, 4.907], [7.776, 4.692, 10.004], [1.162, 8.477, 3.019], [3.71, 8.915, 5.536], [0.487, 6.342, 8.969], [1.821, 10.717, 2.078], [9.123, 6.689, 10.635], [2.205, 4.955, 6.814], [6.729, 10.563, 3.39], [10.407, 1.161, 3.684]]}}, "run_times": ["melt and quench on the learned potential PET-MAD-S 1.6 (with VASP's single points, to correct its pressure), 6 runs (101 atoms): 5,408 to 8,003 s each on 4 vCPUs (AMD EPYC, Intel Xeon).", "r²SCAN+rVV10 relaxation in VASP, 6 runs (101 atoms): 375 to 3,070 s each on 16 vCPUs (AMD EPYC, Intel Xeon).", "r²SCAN response to a field in VASP, 4 runs (101 atoms): 1,286 to 3,532 s each on 16 vCPUs (AMD EPYC, Intel Xeon).", "r²SCAN+rVV10 force constants in VASP, 4 runs (101 atoms): 771 to 1,307 s each on 16 vCPUs (AMD EPYC, Intel Xeon).", "r²SCAN+rVV10 elastic constants in VASP, with no result: 1,615 s on 16 vCPUs (AMD EPYC).", "HSE06 levels in VASP, 4 runs (101 atoms): 266 to 381 s each on 16 vCPUs (AMD EPYC, Intel Xeon).", "r²SCAN optical spectrum in VASP, 4 runs (101 atoms): 659 to 1,231 s each on 16 vCPUs (AMD EPYC, Intel Xeon).", "r²SCAN+rVV10 elastic constants in VASP, 5 runs (101 atoms): 1,095 to 2,340 s each on 16 vCPUs (AMD EPYC, Intel Xeon)."]}